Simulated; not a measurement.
{"formula": "Rb2Li2SiO4", "space_group": "P-1", "property": "point defect", "of": {"defect": "Li on Si's site"}, "method": {"name": "HSE06 supercell at one k-point, with the atoms held where r²SCAN left them after a search in PBEsol, and corrected for its size", "program": "VASP 6.6.1, with our DFT code for the band gap and the permittivities, and pydefect 0.10.1 for the correction"}, "notes": ["Charges from +3 to −3 were calculated, in a supercell of 72 atoms whose images lie 10.3 Å apart. There, at one mean-value k-point, away from Γ, VASP relaxed 26 defect structures with PBEsol, and then, with r²SCAN, the best at each charge that the defect held. A relaxation stops, often at its first step in the second functional, once it is predicted to gain under 4 meV more in the first or 8 meV in the second, and that gain is counted. One that runs out of steps may have up to 50 meV left. The size correction (after Kumagai and Oba) uses a static permittivity of 7.0 to 9.9 by axis.", "Each charge's spin was chosen at a k-point that splits degenerate levels, and in PBEsol unless another came close there, so a higher one may be the true one. This Li has no valence electron left to give once the defect's charge is −3, so at −1 the further holes are on the host's atoms. Only the nearest neighbours are listed, so longer bonds may be left out.", "The remaining notes are on the crystal's structure and ground state.", "The gap in r²SCAN is typically 20 to 30% too narrow, by our tests."], "caution": "Some of these results are doubtful; see the notes after them.", "structure": {"cell": {"a": 5.458, "b": 5.634, "c": 8.672, "alpha": 83.65, "beta": 74.92, "gamma": 85.94}, "sites": [["Rb", "2i", 0.025, 0.1521, 0.2651], ["Rb", "2i", 0.2911, 0.7256, 0.0205], ["Li", "2i", 0.1971, 0.593, 0.4197], ["Li", "2i", 0.4287, 0.1857, 0.4387], ["Si", "2i", 0.3535, 0.3137, 0.72], ["O", "2i", 0.1398, 0.3581, 0.6128], ["O", "2i", 0.2298, 0.2057, 0.9023], ["O", "2i", 0.4196, 0.8663, 0.3807], ["O", "2i", 0.4994, 0.5598, 0.7191]], "relaxed_in": "r²SCAN", "starting_structure": "a calculated one from the Materials Project"}, "values": {"host_band_gap_eV": 5.73, "stable_charges": null, "transition_levels": [{"charges": "+1/0", "above_valence_band_eV": null, "below_conduction_band_eV": null}, {"charges": "0/-1", "above_valence_band_eV": 1.63, "below_conduction_band_eV": 4.1}, {"charges": "-1/-2", "above_valence_band_eV": 3.62, "below_conduction_band_eV": 2.1}, {"charges": "-2/-3", "above_valence_band_eV": 4.0, "below_conduction_band_eV": 1.73}]}, "ground_state": {"method": "r²SCAN", "program": "our DFT code", "energy_above_hull_meV_per_atom": 0, "magnetic_order": "none"}, "notes_on_the_results": {"notes": ["VASP then ran HSE06 on five of the defect's structures and on the perfect cell, with the atoms held. Those are the states that were stable in r²SCAN or might become so, and the hybrid hasn't tested any other charge. The valence-band top is the perfect cell's highest level, moved by r²SCAN's step from its k-point to the true top, and the gap of 5.7 eV is HSE06's by our DFT code.", "The study in r²SCAN has these doubts. At a charge of +1, but for the move of the valence-band top to HSE06's, holes are bound hardly more deeply than in the perfect crystal, if at all, and may lie on the host. So that charge isn't counted. Whether a charge more positive than 0 is stable isn't known, since that turns on an energy that this method can't give. The hybrid ran only on its structures, so a level beside a charge of +1 isn't settled here either.", "As the Fermi level rises through the gap, the defect's charge seems to go from +1 to 0, then −1, then −2, then −3. (+1/0) isn't settled, and came out 0.88 eV above the valence-band top and 4.85 eV below the conduction-band bottom. (0/−1) lies 1.63 eV above the valence-band top and 4.10 eV below the conduction-band bottom. (−1/−2) lies 3.62 eV above the valence-band top and 2.10 eV below the conduction-band bottom. (−2/−3) lies 4.00 eV above the valence-band top and 1.73 eV below the conduction-band bottom.", "Counting from the valence-band top, the study from r²SCAN's energies, in the same gap, has (+1/0) at 0.91 eV; (0/−1) at 1.91 eV; (−1/−2) at 3.36 eV; (−2/−3) at 4.11 eV. Not all of that study's levels are settled.", "At a charge of −3, it has 4 O at 1.93 to 2.13 Å, where Si had 4 O at 1.62 to 1.67 Å. At a charge of −2, with one unpaired electron and 93% of the atoms' spin on two O, it has 4 O at 1.92 to 1.98 Å and 2 Li at 2.30 to 2.34 Å, where Si had 4 O at 1.62 to 1.67 Å and 1 Li at 2.50 Å. At a charge of −1, it has 4 O at 1.83 to 1.96 Å and 1 Li at 2.18 Å, where Si had 4 O at 1.62 to 1.67 Å, and lies 0.4 Å off the site, and one O atom has moved 1.2 Å off its site, and two O have formed a bond of 1.52 Å. At a charge of 0, with one unpaired electron and 86% of the atoms' spin on three O, it has 4 O at 1.80 to 1.97 Å and 1 Li at 2.17 Å, where Si had 4 O at 1.62 to 1.67 Å, and lies 0.4 Å off the site, and one O atom has moved 1.4 Å off its site, and two O have formed a bond of 1.43 Å. At a charge of +1, with two unpaired electrons and 92% of the atoms' spin on four O, it has 4 O at 1.79 to 1.95 Å, where Si had 4 O at 1.62 to 1.67 Å, and lies 0.4 Å off the site, and one O atom has moved 1.3 Å off its site, and two O have formed a bond of 1.40 Å.", "At a charge of +1, HSE06 leaves a force of 1.7 eV/Å, net of any in the perfect cell, on an atom, so that state might gain up to some tenths of an eV by relaxing.", "HSE06 often makes so wide a gap too narrow, by a few tenths of an eV or, in the widest, by over 2 eV, so levels may lie further from one edge or both than is given, and one just inside the true gap may be missed."], "on_the_method": {"known_error": "This sort of defect wasn't checked systematically, but donors' levels deeper than 0.1 eV were 0.3 eV from measured ones on average, and anion vacancies' 0.5 eV."}}, "run_times": {"this_property": ["Our DFT code, r²SCAN single point (18 atoms, 36 k-points): 9 s on 4 vCPUs (Intel Xeon).", "Our DFT code, HSE06 single point with band energies (18 atoms, 24 k-points, bands at 1 k-point): 49 s on 16 vCPUs (AMD EPYC).", "Our DFT code, r²SCAN single point with band energies (18 atoms, 84 k-points, bands at 4 k-points): 8 s on 16 vCPUs (Intel Xeon).", "Our DFT code, r²SCAN DFPT Γ-point phonons, permittivity and Born charges with their ground state (18 atoms, 36 k-points, further k-points of its own for the field's response): 1.7 min on 4 vCPUs (Intel Xeon 6975P-C).", "pydefect, finite-size charge corrections, 32 runs: 2 to 4 s each on 4 vCPUs, summing to 83 s.", "Its runs, timed or not, include those on the perfect crystal, and the semilocal search for the defect's structures."]}}